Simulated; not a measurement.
{"formula": "Bi2(SeO4)(TeO3)2", "space_group": "C2/c", "property": "effective masses", "method": {"name": "r²SCAN without spin–orbit coupling or phonons, as the bare bands' conductivity masses, averaged over each edge's carriers at 300 K", "program": "The DFT code and BoltzTraP2 26.3.1"}, "notes": ["A carrier's mass is the harmonic mean over directions.", "The distance to the next band is the least at one k-point, among the states within 0.1 eV of the edge.", "Spin–orbit coupling on its heavy atoms can change the masses markedly.", "Coordinates of k are in the reciprocal axes of the conventional cell.", "The remaining notes are on the crystal's structure and ground state.", "With spin–orbit coupling a gap in r²SCAN is usually too narrow, so it needn't be nearer the real one than the gap without."], "caution": "Some of these results are doubtful; see the notes after them.", "structure": {"cell": {"a": 16.073, "b": 7.671, "c": 8.178, "beta": 112.18}, "sites": [["Bi", "8f", 0.184, 0.1519, 0.1485], ["Te", "8f", 0.1165, 0.4293, 0.4641], ["Se", "4e", 0, 0.9019, 0.25], ["O", "8f", 0.0146, 0.2195, 0.9253], ["O", "8f", 0.0916, 0.0226, 0.309], ["O", "8f", 0.1302, 0.3753, 0.2495], ["O", "8f", 0.1954, 0.2711, 0.6201], ["O", "8f", 0.2012, 0.3857, 0.0039]], "relaxed_in": "r²SCAN", "starting_structure": "a measured one from the Crystallography Open Database"}, "values": {"electron_mass_mₑ": 1.8, "electron_masses_by_direction_mₑ": {"at 14° from [10−1]": 0.98, "along b": 2.8, "at 24° from [101]": 3.1}, "electron_density_of_states_mass_mₑ": 3.3, "effective_density_of_conduction_states_at_300_K_per_cm3": 1.5e+20, "conduction_bottom_at": "near k = (1, 0.34, 0)", "distance_to_the_next_conduction_band_eV": 0.21, "hole_mass_mₑ": 7.0, "hole_masses_by_direction_mₑ": {"at 17° from a": 4.1, "at 17° from the normal to the ab plane": 9.8, "along b": 12}, "hole_density_of_states_mass_mₑ": 9.8, "effective_density_of_valence_states_at_300_K_per_cm3": 7.7e+20, "valence_top_at": "Γ", "distance_to_the_next_valence_band_eV": 0.0}, "ground_state": {"method": "r²SCAN", "program": "dft", "energy_above_hull_meV_per_atom": 21, "magnetic_order": "none"}, "notes_on_the_results": {"notes": ["HSE06 puts the valence top near k = (0.28, 0, 0.35), so the holes' masses may differ from these.", "With spin–orbit coupling the valence top is at a point near k = (0.25, 0, 0.33), so the holes' masses may differ from these.", "The remaining notes are on the crystal's structure and ground state.", "The ground state's band edges weren't searched for again with spin–orbit coupling, so its gap with that may be too wide.", "Without spin–orbit coupling, a wide gap in r²SCAN of an oxide of Bi is typically within about 10% of the measured edge of absorption."], "on_the_method": {"known_error": "We have no test on bands as narrow as its holes', whose masses depend strongly on the functional, and whose real carriers often hop as small polarons."}}, "run_times": {"this_property": ["r²SCAN single point with band energies, 6 runs (30 atoms, 3×3×3 k-mesh): from 13 s (bands at 37 k-points) to 63 s (bands at 320 k-points) on 16 vCPUs (AMD EPYC), summing to 3.9 min.", "r²SCAN single point with band energies (30 atoms, 3×3×3 k-mesh, bands at 1 k-point): 16 s on 4 vCPUs (AMD EPYC).", "BoltzTraP2, band interpolation and Boltzmann transport (30 atoms, 10 bands, 605 irreducible k-points): 20 s on 4 vCPUs (AMD EPYC).", "Together these used 65 vCPU-minutes."]}}